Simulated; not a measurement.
{"material": "amorphous Nb₀.₆Zr₀.₄O₁.₆₇N₀.₄₂ on 4H-SiC", "family": "amorphous insulators on GaN and silicon carbide", "design": {"channel": "4H-SiC", "host": "Nb", "guest": "Zr", "share": 0.4, "nitrogen": 0.2}, "what": "one cell of amorphous Nb₀.₆Zr₀.₄O₁.₆₇N₀.₄₂", "formula": "Nb20Zr13N14O55", "method": "Quenched from the melt with the learned potential PET-MAD, which also gave the vibrations, and relaxed with its cell in r²SCAN (our DFT code). The gap with vibrations is from one snapshot, so its difference from the gap at rest is noisy. A gap is at Γ. It passes over one filled level for every 20 anions, and up to as many empty ones that are spread over fewer than ten atoms. The optical permittivity is from r²SCAN in VASP.", "check_against_measurements": {"summary": "Barriers for holes were compared with 18 photoemission values from three groups, mostly of simple oxides on GaN. A change of insulator within one group's values was 0.63 eV off, against 1.03 eV for predicting no change, but among the metal oxides alone it was hardly better than predicting no change. Barriers for electrons failed the same check (1.6 eV off, no better than no change), and oxynitrides, the interface's own dipole and the other properties are unchecked.", "properties": {"barrier for holes": {"bar": "missed, with an error in a change of 0.63 eV, where 0.5 was allowed and predicting no change gives 1.03", "least_change_taken_as_resolved": "0.65 eV"}}, "failed": {"barrier for electrons": "an error in a change of 1.63 eV, against a bar of 0.50 and 1.60 for predicting no change"}}, "known_limit": "Against 12 measured cases on GaN and SiC, ten of this method's conduction edges were within about 0.8 eV, as often high as low. MgO's was about 3 eV too low, and that of an oxide of Al and Ti 1.5 eV too high. So a change in the barrier for electrons between insulators was no better than predicting none.", "caveats": ["By our own rule, a cell is partly crystallised if its cations' strongest Bragg peak is over half a perfect crystal's. Glassy ones have 0.15 to 0.4 of it, and some lie between.", "The hybrid's gaps of these glasses can miss those of real films by about 2 eV either way. Silica's is 9.9 eV against a measured 8.9 (Afanas'ev and Stesmans, 2000), and MgO's barriers on GaN are 2.3 eV for holes and 0.1 for electrons, against a measured 1.2 and 2.8 (Supardan and colleagues, 2019)."], "quench_ps": 14.1, "partly_crystallised": false, "gap_ev": {"r2scan": 2.712, "hse06": 3.523, "dielectric_dependent_pbe0": 3.756, "dielectric_dependent_pbe0_with_vibrations": 3.588}, "cations": {"Nb": {"anions_around": 5.35, "median_bond_angstrom": 1.953}, "Zr": {"anions_around": 6.462, "median_bond_angstrom": 2.159}}, "largest_force_left_ev_angstrom": 0.057, "structure_from_learned_potential": {"lattice_angstrom": [[11.465, 0.0, 0.0], [0.0, 11.465, 0.0], [0.0, 0.0, 11.465]], "sites_fractional": [["O", 0.9095, 0.3079, 0.1824], ["Nb", 0.4312, 0.2783, 0.5047], ["Nb", 0.3418, 0.9742, 0.5117], ["O", 0.2166, 0.2687, 0.2422], ["Nb", 0.7137, 0.091, 0.5189], ["O", 0.4346, 0.4249, 0.8727], ["O", 0.8424, 0.2009, 0.5469], ["Nb", 0.0101, 0.887, 0.9932], ["O", 0.3441, 0.8077, 0.8327], ["O", 0.1537, 0.4484, 0.0672], ["Zr", 0.0773, 0.1456, 0.8165], ["O", 0.2801, 0.4848, 0.6423], ["O", 0.939, 0.8257, 0.8562], ["O", 0.8156, 0.463, 0.4591], ["O", 0.0491, 0.1951, 0.6403], ["Nb", 0.3259, 0.9653, 0.8133], ["O", 0.7807, 0.4263, 0.7167], ["N", 0.162, 0.9923, 0.7374], ["Nb", 0.8121, 0.4368, 0.1234], ["N", 0.183, 0.2973, 0.8086], ["O", 0.7324, 0.7523, 0.7414], ["Nb", 0.487, 0.0503, 0.287], ["O", 0.5926, 0.6641, 0.0689], ["O", 0.9226, 0.2704, 0.8065], ["N", 0.6735, 0.0089, 0.6577], ["O", 0.0483, 0.2477, 0.986], ["O", 0.1334, 0.7214, 0.7482], ["O", 0.0646, 0.0848, 0.1601], ["O", 0.9516, 0.8407, 0.1332], ["O", 0.1077, 0.658, 0.0453], ["Zr", 0.0676, 0.4103, 0.9], ["Zr", 0.2318, 0.6913, 0.9126], ["Zr", 0.538, 0.1233, 0.7274], ["N", 0.4039, 0.9953, 0.6619], ["O", 0.0404, 0.4246, 0.5277], ["O", 0.981, 0.0422, 0.9514], ["O", 0.6439, 0.2273, 0.8174], ["Zr", 0.1259, 0.5626, 0.6599], ["O", 0.4357, 0.9217, 0.3799], ["Nb", 0.5623, 0.3245, 0.1616], ["O", 0.3852, 0.6275, 0.9762], ["O", 0.3983, 0.1236, 0.4379], ["N", 0.089, 0.6429, 0.4979], ["O", 0.3129, 0.2689, 0.0203], ["O", 0.5091, 0.2299, 0.2899], ["Zr", 0.8843, 0.9198, 0.2836], ["Nb", 0.7248, 0.5943, 0.7002], ["O", 0.9092, 0.7415, 0.3741], ["O", 0.8273, 0.0534, 0.1654], ["Zr", 0.7605, 0.3345, 0.8733], ["Nb", 0.1173, 0.5924, 0.1974], ["O", 0.0051, 0.4732, 0.7456], ["Zr", 0.1306, 0.3646, 0.3853], ["Zr", 0.008, 0.066, 0.5203], ["N", 0.4461, 0.4368, 0.1217], ["Nb", 0.9458, 0.1746, 0.0915], ["O", 0.9272, 0.0027, 0.7113], ["O", 0.2426, 0.0787, 0.9257], ["Zr", 0.9246, 0.3333, 0.635], ["O", 0.8997, 0.4427, 0.9818], ["N", 0.5302, 0.4043, 0.4597], ["N", 0.4614, 0.0451, 0.8885], ["N", 0.0277, 0.8735, 0.5585], ["N", 0.4084, 0.262, 0.6728], ["Zr", 0.7796, 0.9171, 0.7718], ["Nb", 0.9353, 0.602, 0.4552], ["O", 0.0615, 0.2009, 0.3899], ["O", 0.8543, 0.0058, 0.4398], ["Nb", 0.6558, 0.4886, 0.4164], ["O", 0.1975, 0.0503, 0.4823], ["Nb", 0.3185, 0.3757, 0.7595], ["Nb", 0.3805, 0.1177, 0.0264], ["O", 0.8173, 0.5984, 0.1651], ["Nb", 0.5155, 0.5313, 0.9698], ["Nb", 0.1158, 0.8074, 0.4298], ["Nb", 0.0538, 0.8728, 0.7177], ["O", 0.164, 0.8581, 0.9631], ["O", 0.1554, 0.7244, 0.2735], ["N", 0.3392, 0.063, 0.1841], ["O", 0.6372, 0.5863, 0.5706], ["Nb", 0.2818, 0.3777, 0.1375], ["O", 0.8742, 0.6233, 0.6087], ["N", 0.0615, 0.9443, 0.3393], ["Zr", 0.6827, 0.0674, 0.0498], ["N", 0.6748, 0.4115, 0.0341], ["N", 0.5447, 0.1976, 0.0583], ["O", 0.2798, 0.3335, 0.4603], ["O", 0.6929, 0.4046, 0.2616], ["Nb", 0.6835, 0.6899, 0.1964], ["O", 0.5903, 0.1971, 0.5583], ["O", 0.7997, 0.2015, 0.9999], ["O", 0.0043, 0.5152, 0.2936], ["O", 0.2641, 0.824, 0.4973], ["O", 0.6342, 0.0503, 0.3826], ["O", 0.1995, 0.5289, 0.8477], ["O", 0.5708, 0.9894, 0.1611], ["Zr", 0.1765, 0.0891, 0.2905], ["O", 0.6144, 0.629, 0.3309], ["O", 0.2335, 0.4927, 0.2698], ["O", 0.7195, 0.9593, 0.9243], ["O", 0.7306, 0.8367, 0.2274], ["O", 0.6285, 0.5561, 0.842]]}, "structure_after_r2scan": {"lattice_angstrom": [[11.344, -0.077, 0.065], [-0.077, 11.681, 0.154], [0.065, 0.154, 11.254]], "sites_fractional": [["O", 0.9162, 0.3064, 0.1945], ["Nb", 0.4339, 0.2728, 0.4976], ["Nb", 0.3712, 0.9622, 0.5019], ["O", 0.2164, 0.2613, 0.243], ["Nb", 0.7205, 0.1032, 0.4974], ["O", 0.4366, 0.424, 0.8692], ["O", 0.807, 0.2311, 0.5377], ["Nb", 0.9984, 0.8957, 0.9948], ["O", 0.3426, 0.8202, 0.8332], ["O", 0.1512, 0.4501, 0.0692], ["Zr", 0.0736, 0.1533, 0.8152], ["O", 0.2883, 0.4899, 0.636], ["O", 0.9219, 0.8281, 0.8645], ["O", 0.817, 0.4755, 0.4624], ["O", 0.0262, 0.1892, 0.6374], ["Nb", 0.3186, 0.9732, 0.8092], ["O", 0.7768, 0.4254, 0.7122], ["N", 0.1514, 0.0012, 0.7283], ["Nb", 0.8155, 0.4334, 0.1335], ["N", 0.1805, 0.3013, 0.7996], ["O", 0.7137, 0.7511, 0.7446], ["Nb", 0.4954, 0.0777, 0.2741], ["O", 0.5915, 0.661, 0.062], ["O", 0.9186, 0.2765, 0.8091], ["N", 0.6784, 0.0211, 0.6485], ["O", 0.0502, 0.249, 0.9877], ["O", 0.1319, 0.7156, 0.7446], ["O", 0.0673, 0.0872, 0.164], ["O", 0.9613, 0.8321, 0.1391], ["O", 0.1357, 0.6651, 0.0548], ["Zr", 0.0666, 0.4099, 0.8994], ["Zr", 0.2323, 0.6914, 0.9047], ["Zr", 0.5419, 0.1258, 0.7235], ["N", 0.4019, 0.0032, 0.6595], ["O", 0.0426, 0.4251, 0.5239], ["O", 0.9746, 0.0495, 0.9504], ["O", 0.6401, 0.2305, 0.8212], ["Zr", 0.1297, 0.5598, 0.6551], ["O", 0.4988, 0.9485, 0.3966], ["Nb", 0.5612, 0.3307, 0.1729], ["O", 0.3909, 0.6268, 0.9567], ["O", 0.3617, 0.1124, 0.407], ["N", 0.0882, 0.6511, 0.4944], ["O", 0.3133, 0.2722, 0.0175], ["O", 0.4867, 0.2541, 0.3107], ["Zr", 0.8868, 0.91, 0.2891], ["Nb", 0.728, 0.598, 0.703], ["O", 0.8783, 0.7441, 0.3782], ["O", 0.8372, 0.0412, 0.1619], ["Zr", 0.7542, 0.3406, 0.8766], ["Nb", 0.1307, 0.5975, 0.2093], ["O", 0.0022, 0.4736, 0.7429], ["Zr", 0.1326, 0.3455, 0.3916], ["Zr", 0.0237, 0.0449, 0.5347], ["N", 0.443, 0.4391, 0.1218], ["Nb", 0.9467, 0.1757, 0.0984], ["O", 0.9216, 0.986, 0.701], ["O", 0.233, 0.0814, 0.9256], ["Zr", 0.9166, 0.3402, 0.633], ["O", 0.8996, 0.4415, 0.9859], ["N", 0.5274, 0.4052, 0.4745], ["N", 0.4555, 0.0513, 0.8891], ["N", 0.0362, 0.8556, 0.5679], ["N", 0.4139, 0.2632, 0.674], ["Zr", 0.766, 0.9159, 0.7653], ["Nb", 0.933, 0.6132, 0.4531], ["O", 0.074, 0.1788, 0.4032], ["O", 0.8609, 0.0105, 0.4459], ["Nb", 0.6528, 0.4949, 0.4258], ["O", 0.1995, 0.9969, 0.4761], ["Nb", 0.3237, 0.3762, 0.7518], ["Nb", 0.3709, 0.1188, 0.0222], ["O", 0.8103, 0.5941, 0.161], ["Nb", 0.5144, 0.5278, 0.9705], ["Nb", 0.1413, 0.8169, 0.4364], ["Nb", 0.0528, 0.8678, 0.7312], ["O", 0.1427, 0.8585, 0.931], ["O", 0.1792, 0.7223, 0.2869], ["N", 0.3403, 0.0533, 0.179], ["O", 0.6336, 0.5878, 0.5756], ["Nb", 0.2771, 0.3747, 0.137], ["O", 0.875, 0.6277, 0.6182], ["N", 0.0644, 0.9291, 0.3326], ["Zr", 0.6846, 0.0608, 0.0597], ["N", 0.6752, 0.4035, 0.0467], ["N", 0.5416, 0.1866, 0.0972], ["O", 0.273, 0.3187, 0.4748], ["O", 0.6904, 0.4015, 0.2747], ["Nb", 0.6818, 0.6899, 0.1904], ["O", 0.5605, 0.1665, 0.5353], ["O", 0.7963, 0.2048, 0.0125], ["O", 0.9949, 0.5416, 0.2871], ["O", 0.3034, 0.8122, 0.4906], ["O", 0.6622, 0.1078, 0.3387], ["O", 0.1973, 0.5298, 0.8447], ["O", 0.5667, 0.9774, 0.1647], ["Zr", 0.1862, 0.079, 0.2963], ["O", 0.6092, 0.6248, 0.3284], ["O", 0.2282, 0.4783, 0.2798], ["O", 0.7133, 0.9701, 0.9188], ["O", 0.7348, 0.8344, 0.2063], ["O", 0.6478, 0.536, 0.8538]]}, "run_times": ["r²SCAN and HSE06 on the channel's crystal in our DFT code (8 atoms): 8 s on 16 vCPUs (Intel Xeon).", "melt, quench and vibrations of the glass with PET-MAD, 6 runs (102 atoms): 4,141 to 4,294 s each on 4 vCPUs (AMD EPYC).", "r²SCAN relaxation of the glass in our DFT code, 6 runs (102 atoms): 240 to 1,020 s each on 16 vCPUs (Intel Xeon).", "levels of the glass in our DFT code, once with HSE06 and twice with dielectric-dependent PBE0, 6 runs (102 atoms): 253 to 1,214 s each on 16 vCPUs (AMD EPYC, Intel Xeon).", "melt and quench of the insulator on the channel with PET-MAD, 10 runs (272 atoms): 1,066 to 2,393 s each on 16 vCPUs (AMD EPYC, Intel Xeon).", "r²SCAN relaxation of the stack in our DFT code, 10 runs (368 atoms): 177 to 637 s each on 16 vCPUs (AMD EPYC, Intel Xeon)."]}